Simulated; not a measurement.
{"material": "amorphous Hf₄₅Si₃₄Al₁₁Y₁₀ oxide", "nominal_atomic_percent": {"Al": 3.8, "Hf": 15.54, "O": 65.46, "Si": 11.74, "Y": 3.45}, "how_its_cells_were_made": "The learned potential PET-MAD-S 1.6 cooled 6 melts of about 101 atoms (starting temperature 4000 to 4500 K) at 89 to 99 K/ps, with its pressure corrected to DFT's, to 45% of their starting temperature, and then to 300 K in a few ps. VASP, in r²SCAN+rVV10 without spin, then relaxed each glass's atoms and volume at 0 K. Springs kept the hot anions from pairing. So fast a quench leaves more disorder than a real glass has, and the composition may really crystallise or unmix.", "cell": "Number 2 of 6. One cell's values scatter about the glass's.", "atoms_in_the_cell": {"Al": 3, "Hf": 16, "O": 65, "Si": 12, "Y": 3}, "structure": {"method": "A learned potential's quench, last relaxed in r²SCAN+rVV10 by our DFT code.", "cubic_cell_side_angstrom": 10.759, "positions_angstrom": {"Al": [[2.58, 9.57, 8.79], [9.08, 7.27, 8.66], [0.61, 4.21, 1.04]], "Hf": [[8.55, 0.47, 4.26], [3.56, 6.27, 10.52], [5.88, 10.23, 2.45], [9.2, 7.96, 4.36], [3.84, 0.52, 0.08], [7.69, 5.32, 4.07], [6.88, 6.85, 1.49], [5.32, 0.49, 7.71], [4.79, 2.8, 2.5], [6.83, 2.18, 10.24], [9.1, 4.9, 7.09], [4.95, 3.88, 8.49], [0.84, 6.47, 6.01], [1.95, 3.02, 6.92], [7.45, 9.64, 10.28], [5.77, 8.63, 5.27]], "O": [[3.15, 1.3, 6.9], [8.07, 3.78, 2.87], [2.52, 6.77, 7.12], [4.13, 4.29, 10.37], [2.08, 9.63, 7.14], [6.82, 3.68, 9.01], [9.28, 0.44, 7.71], [6.33, 8.14, 9.61], [8.48, 6.82, 2.82], [7.29, 1.14, 2.63], [0.51, 0.49, 1.52], [10.2, 6.9, 7.4], [4.92, 6.79, 0.99], [2.48, 7.13, 1.44], [4.45, 10.14, 6.05], [2.71, 3.42, 8.71], [2.14, 0.05, 4.69], [5.59, 2.45, 6.93], [9.4, 5.19, 9.12], [0.58, 1.85, 7.75], [9.3, 10.23, 0.27], [7.57, 6.49, 7.93], [4.4, 0.88, 2.4], [1.95, 0.12, 9.81], [1.93, 5.67, 4.37], [6.95, 9.94, 4.15], [5.06, 5.98, 9.03], [8.99, 7.3, 10.43], [7.06, 8.88, 1.39], [2.16, 3.01, 4.81], [5.91, 0.12, 0.41], [7.53, 1.63, 5.46], [5.21, 7.54, 7.21], [6.04, 5.86, 3.07], [0.93, 2.94, 10.59], [7.32, 7.37, 5.13], [8.64, 2.26, 0.53], [7.28, 4.31, 5.87], [8.64, 8.97, 8.47], [1.0, 3.65, 2.66], [3.19, 9.67, 1.1], [9.08, 2.96, 7.25], [0.5, 4.48, 6.68], [3.16, 2.33, 0.71], [4.28, 7.06, 5.14], [3.5, 4.36, 2.86], [10.27, 1.3, 5.36], [4.87, 1.88, 9.35], [2.43, 8.11, 9.89], [9.42, 5.79, 5.18], [5.62, 3.03, 4.29], [7.07, 0.49, 9.02], [4.96, 8.68, 3.35], [6.77, 9.91, 6.89], [0.33, 7.86, 4.75], [4.27, 4.86, 6.77], [9.58, 1.75, 3.01], [2.0, 4.96, 0.23], [9.6, 9.66, 2.99], [9.97, 5.13, 0.99], [7.46, 5.39, 0.33], [0.54, 8.73, 1.07], [6.07, 2.97, 1.11], [9.02, 9.6, 5.72], [4.25, 10.13, 9.0]], "Si": [[2.11, 4.22, 3.72], [6.15, 7.05, 8.47], [8.33, 2.37, 2.14], [2.84, 10.62, 6.1], [10.32, 9.93, 1.53], [6.5, 2.86, 5.64], [9.95, 1.67, 6.9], [2.6, 3.48, 10.39], [4.01, 6.46, 6.6], [2.11, 8.53, 0.75], [8.99, 5.65, 10.62], [8.39, 9.93, 7.19]], "Y": [[3.91, 6.67, 3.07], [0.96, 1.39, 3.54], [0.03, 1.09, 10.05]]}}, "density": {"method": "The volume that VASP's r²SCAN+rVV10 gave after the learned potential's quench.", "known_error": "It was 4% from the measured density (root mean square) in 45 oxide glasses and dense films.", "g_per_cm3": 6.11}, "thermal_conductivity": {"method": "Calculated by the harmonic theory of Allen and Feldman, in r²SCAN+rVV10 without spin, by our plane-wave PAW DFT code. That relaxed the cell's atoms again at its volume, to 0.003 eV/Å, and found its force constants by perturbation theory, at 500 eV and Γ. They were interpolated to 4×4×4 wavevectors, with the long-ranged forces of the Born charges. A mode's diffusivity sums its couplings to the others by the heat flux, and we gave that sum's delta function a Gaussian's standard deviation of 1.3 meV, which is four spacings of the lower half of the modes. The modes have Bose–Einstein statistics, and the structure is frozen at every temperature. Anharmonicity, the long free paths of sound waves, any electrons' heat and a film's interfaces are left out.", "known_error": "It usually reads low, and it failed its check on films. For about 55 bulk oxide glasses at room temperature, it gave a median 0.8 of the measured value, and 0.65 to 1.1 for eight in ten. About a quarter of those were measured as diffusivities, which we multiplied by our own heat capacities. For 19 oxide and nitride films the median was 0.8 too, but that range was 0.5 to 1.6, and it predicted the changes between one laboratory's films no better than assuming none. In–Zn and In–Ga–Zn oxides read 0.45 to 0.75, and no oxide of Hf or Zr could be checked. Other temperatures are nearly unchecked, and the cold values can be much lower still, as Si₃N₄'s was at 100 K.", "at_300_k_w_per_m_k": 0.643, "along_x_y_and_z_at_300_k_w_per_m_k": [0.607, 0.661, 0.661], "by_temperature_w_per_m_k": {"100 K": 0.32, "150 K": 0.44, "200 K": 0.528, "250 K": 0.594, "300 K": 0.643, "400 K": 0.708, "500 K": 0.748, "600 K": 0.772}}, "dielectric_response": {"method": "Perturbation theory in r²SCAN+rVV10 by our DFT code, on a shifted 2×2×2 mesh, with the ions' part from the harmonic modes at Γ. One soft mode can dominate that part in a cell.", "known_error": "These weren't themselves checked against measurements. In 356 oxide cells both constants were a median 2% above those of a method in VASP, whose static constant erred by about 25% against measured oxides. That one was 1.6 to 1.8 times too high for five of nine films with much La or Zr, and only 0.4 to 0.6 of the four highest measured constants, those of Nb₂O₅, SrTa₂O₆, LaLuO₃ and a bismuth borate.", "electronic_dielectric_constant": 3.4, "static_dielectric_constant": 11.7, "mean_born_charges_e": {"Al": 2.83, "Hf": 4.65, "O": -2.09, "Si": 3.47, "Y": 3.86}}, "run_times": ["r²SCAN+rVV10 relaxation, perturbation theory with a field and Allen–Feldman sums in our DFT code (99 atoms): 692 s on 16 vCPUs (AMD EPYC)."]}